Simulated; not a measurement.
{"formula": "EuPd3", "space_group": "Pm-3m", "property": "electric field gradients and quadrupole couplings", "method": {"name": "r²SCAN", "program": "our DFT code", "known_error": "In our tests on 74 crystals, none a known magnet or with a U, 83 quadrupole couplings lay typically 10% from the measured ones, but small ones can be far off, and in four salts with nearly degenerate d orbitals Fe's Mössbauer splittings were mostly 1.6 to 3 times too large."}, "notes": ["The gradients are for atoms at rest. Vzz is the tensor's principal value of largest size. A coupling is the size of eQVzz/h, for the isotope's tabulated quadrupole moment Q (Stone, IAEA, INDC(NDS)-0833, 2021).", "Spin–orbit coupling is left out, which can move the gradients at and beside Eu. In our tests it moved some heavy elements' by next to nothing, and Bi's in Bi₂Se₃ by over half.", "The gradient at Pd is what is left of large parts that cancel. In our repeats of gradients over 0.3 × 10²¹ V/m² that passed our other checks, our DFT code's and VASP's sizes differed by over a quarter at 3 of 36 sites of Pd and 12 of 55 of Pt.", "The gradients are those of the magnetic state, whose order, uneven filling of the orbitals or slight distortion can give a site a gradient or an asymmetry that the structure's symmetry forbids. Where it makes a site's atoms differ, the largest is given. An NQR line leaves out the hyperfine field of that order, which would split it.", "The remaining notes are on the crystal's structure and ground state.", "A real form can lie above another if it is made at high pressure or temperature. DFT can also misrank two forms, as r²SCAN puts rutile above anatase, and hcp Co above bcc.", "r²SCAN puts Eu's filled 4f levels too high, which narrows the gap of a compound of divalent Eu or closes it, and its volume can be 5% too small. It also binds trivalent Eu too weakly, by about 0.6 eV for each Eu atom beyond its usual error, in our test against measurement.", "r²SCAN can choose the wrong magnetic order in a metal."], "values": {"sites": {"Eu": {"Vzz_1e21_V_per_m2": null}, "Pd": {"Vzz_1e21_V_per_m2": -10.8, "asymmetry": 0.0, "Vzz_axis": "along ⟨100⟩", "isotope": "105Pd", "quadrupole_coupling_size_MHz": 172, "highest_NQR_line_MHz": 51.6}}}, "structure": {"cell": {"a": 4.153}, "sites": [["Eu", "1a", 0, 0, 0], ["Pd", "3c", 0, 0.5, 0.5]], "relaxed_in": "r²SCAN", "starting_structure": "a calculated one from the Materials Project"}, "ground_state": {"method": "r²SCAN", "program": "our DFT code", "energy_above_hull_meV_per_atom": 42, "magnetic_order": "antiferromagnetic"}, "notes_on_the_results": {"notes": ["In 10²¹ V/m², Vzz comes out as −0.05 (asymmetry 0.00) at Eu. That isn't given as a value, since the f shell isn't half full, and this calculation can't be relied on for which of its orbitals are filled.", "Among the atoms of Pd, Vzz lies along 3 different directions.", "By Löwdin's projections, Pd's d orbitals hold 9.39 electrons, and dxy + dx²−y² − (dxz + dyz)/2 − dz² is 0.00, with z along the axis of Vzz. These counts move charge from anions to cations, so they compare only between sites with like neighbours, and to about 0.03 electron. A positive imbalance makes Vzz more positive, but uneven p orbitals, which aren't counted, often outweigh it.", "The remaining notes are on the crystal's structure and ground state.", "The crystal lies 42 meV per atom above another structure of this formula, one built by analogy with a form of PrNi₃, in space group R-3m."]}, "run_times": {"this_property": ["Our DFT code, r²SCAN single point with electric field gradients, 2 runs (8 atoms, spin-polarised): 20 s (1,280 k-points) and 49 s (2,744 k-points) on 16 vCPUs (AMD EPYC).", "Our DFT code, r²SCAN single point (8 atoms, 1,728 k-points, spin-polarised): 42 s on 16 vCPUs (AMD EPYC).", "Together these used 30 vCPU-minutes."]}}